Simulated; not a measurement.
{"formula": "Rb2Sc2As2O", "space_group": "I4/mmm", "property": "electric field gradients and quadrupole couplings", "method": {"name": "r²SCAN+rVV10", "program": "dft", "known_error": "In our tests on 74 crystals, 83 quadrupole couplings of various elements lay typically 10% from the measured ones, and within 25% four times in five, though small ones can be far off."}, "notes": ["The gradients are for atoms at rest. Vzz is the tensor's principal value of largest size. A coupling is the size of eQVzz/h, for the isotope's tabulated quadrupole moment Q (Stone, IAEA, INDC(NDS)-0833, 2021)."], "caution": "Some of these results are doubtful; see the notes after them.", "structure": {"cell": {"a": 4.37, "c": 17.619}, "sites": [["Rb", "4e", 0, 0, 0.1818], ["Sc", "4c", 0, 0.5, 0], ["As", "4e", 0, 0, 0.3984], ["O", "2a", 0, 0, 0]], "relaxed_in": "r²SCAN+rVV10", "starting_structure": "a calculated one from the Alexandria database"}, "values": {"sites": {"Rb": {"Vzz_1e21_V_per_m2": 0.56, "asymmetry": 0.0, "isotope": "87Rb", "quadrupole_coupling_size_MHz": 1.82, "highest_NQR_line_MHz": 0.908}, "Sc": {"Vzz_1e21_V_per_m2": 2.54, "asymmetry": 0.88, "isotope": "45Sc", "quadrupole_coupling_size_MHz": 13.5, "highest_NQR_line_MHz": 2.66}, "As": {"Vzz_1e21_V_per_m2": -0.38, "asymmetry": 0.0, "Vzz_axis": "along c", "isotope": "75As", "quadrupole_coupling_size_MHz": 2.84, "highest_NQR_line_MHz": 1.42}, "O": {"Vzz_1e21_V_per_m2": -1.88, "asymmetry": 0.0, "isotope": "17O", "quadrupole_coupling_size_MHz": 1.16, "highest_NQR_line_MHz": 0.348}}}, "ground_state": {"method": "r²SCAN+rVV10", "program": "dft", "energy_above_hull_meV_per_atom": 8, "magnetic_order": "none"}, "notes_on_the_results": {"notes": ["By Löwdin's projections, As's p orbital along the axis of Vzz holds 1.49 electrons, and the two across it 1.47 each on average. These counts move charge from anions to cations, so they compare only between sites with like neighbours, and to about 0.03 electron. In our tests an imbalance of under 0.2 electron followed the gradient poorly.", "Where the asymmetry is near 1, Vzz's sign and axis say little.", "The remaining notes are on the crystal's structure and ground state.", "The crystal's strongest bonds, judged by their lengths, formed layers before its relaxation, and now form a three-dimensional network.", "In r²SCAN+rVV10, a gap as narrow as this crystal's is often half the real one, or less."]}, "run_times": {"this_property": ["r²SCAN+rVV10 single point with electric field gradients (7 atoms, 243 k-points): 17 s on 4 vCPUs (Intel Xeon).", "r²SCAN+rVV10 single point (7 atoms, 243 k-points): 23 s on 4 vCPUs (Intel Xeon).", "Together these used 2.7 vCPU-minutes."]}}